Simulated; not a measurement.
{"formula": "Sr3Ce2ThN6", "space_group": "C2/m", "property": "effective masses", "method": {"name": "r²SCAN without spin–orbit coupling or phonons, as the bare bands' conductivity masses, averaged over each edge's carriers at 300 K", "program": "The DFT code and BoltzTraP2 26.3.1"}, "notes": ["A carrier's mass is the harmonic mean over directions.", "The distance to the next band is the least at one k-point, among the states within 0.1 eV of the edge.", "In reality an actinide's 5f bands are much changed by spin–orbit coupling and by correlation, which are left out, so the figures for any edge that is made of them are only a rough guide.", "Coordinates of k are in the reciprocal axes of the conventional cell.", "The remaining notes are on the crystal's structure and ground state.", "The gap in r²SCAN is typically 20 to 30% too narrow, by our tests.", "With spin–orbit coupling a gap in r²SCAN is usually too narrow, so it needn't be nearer the real one than the gap without."], "caution": "Some of these results are doubtful; see the notes after them.", "structure": {"cell": {"a": 6.353, "b": 11.003, "c": 6.381, "beta": 109.37}, "sites": [["Sr", "2a", 0, 0, 0], ["Sr", "4g", 0, 0.3313, 0], ["Ce", "4h", 0, 0.1664, 0.5], ["Th", "2d", 0, 0.5, 0.5], ["N", "4i", 0.2316, 0, 0.7084], ["N", "8j", 0.2383, 0.3312, 0.7084]], "relaxed_in": "r²SCAN", "starting_structure": "a calculated one from the Alexandria database"}, "values": {"electron_mass_mₑ": 11, "electron_masses_by_direction_mₑ": {"at 6° from the normal to the ab plane": 5.8, "at 6° from a": 14, "along b": 25}, "electron_density_of_states_mass_mₑ": 16, "effective_density_of_conduction_states_at_300_K_per_cm3": 1.6e+21, "conduction_bottom_at": "near k = (0.75, 0, −0.38)", "distance_to_the_next_conduction_band_eV": 0.0, "hole_mass_mₑ": 1.2, "hole_masses_by_direction_mₑ": {"at 15° from a": 1.0, "along b": 1.2, "at 15° from the normal to the ab plane": 1.6}, "hole_density_of_states_mass_mₑ": 3.6, "effective_density_of_valence_states_at_300_K_per_cm3": 1.7e+20, "valence_top_at": "zone-boundary point k = (0, 1, 0)", "distance_to_the_next_valence_band_eV": 0.0}, "ground_state": {"method": "r²SCAN", "program": "dft", "energy_above_hull_meV_per_atom": 3, "magnetic_order": "none"}, "notes_on_the_results": {"notes": ["HSE06 puts the conduction bottom at zone-boundary point k = (0.5, 0.5, −0.5), so the electrons' masses may differ from these.", "HSE06 puts the valence top at zone-boundary point k = (0.5, 0.5, −0.5), so the holes' masses may differ from these.", "The conduction band may be cerium's 4f, which r²SCAN misplaces."], "on_the_method": {"known_error": "We have no test on bands as narrow as its electrons', whose masses depend strongly on the functional, and whose real carriers often hop as small polarons."}}, "run_times": {"this_property": ["r²SCAN single point with band energies, 5 runs (12 atoms, 36 k-points): from 9 s (bands at 84 k-points) to 17 s (bands at 320 k-points) on 16 vCPUs (AMD EPYC), summing to 63 s.", "r²SCAN single point with band energies (12 atoms, 36 k-points, bands at 1 k-point): 9 s on 4 vCPUs (AMD EPYC).", "BoltzTraP2, band interpolation and Boltzmann transport (12 atoms, 16 bands, 606 irreducible k-points): 14 s on 4 vCPUs (AMD EPYC).", "Together these used 18 vCPU-minutes."]}}